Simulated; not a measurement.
{"formula": "La3ScIn2", "space_group": "Ibam", "property": "plasma frequency and Fermi velocity", "method": {"name": "r²SCAN", "program": "The DFT code and BoltzTraP2 26.3.1", "known_error": "In our tests on 28 metals, its plasma frequencies missed the measured ones by 13% in the median and were mostly too high, most of all in the magnets Fe and FeSn, at 1.7 and 2.6 times the measured."}, "notes": ["BoltzTraP2 interpolated the bands from 1734 irreducible k-points. The sums over the Fermi surface are at 300 K, without spin–orbit coupling. The plasma frequency is Drude's, unscreened. All electrons are taken to have one mean free path λ, which isn't calculated. Correlations that make electrons heavier are left out.", "These are the figures of the magnetic order that is given, and can change much with that order.", "The remaining notes are on the crystal's structure and ground state.", "r²SCAN can give a metal moments that are too large, or that the real one lacks, and can choose the wrong order."], "structure": {"cell": {"a": 6.798, "b": 17.06, "c": 6.726}, "sites": [["La", "4a", 0, 0, 0.25], ["La", "8j", 0.2517, 0.1782, 0], ["Sc", "4b", 0.5, 0, 0.25], ["In", "8j", 0.2295, 0.3733, 0]], "relaxed_in": "r²SCAN", "starting_structure": "a calculated one from the Alexandria database"}, "values": {"plasma_frequency_eV": 2.02, "rms_fermi_velocity_1e5_m_per_s": 2.98, "resistivity_times_mean_free_path_1e-16_ohm_m2": 39.7, "lowest_plasma_frequency_eV": 1.45, "highest_plasma_frequency_eV": 2.34, "resistivity_times_mean_free_path_along_best_axis_1e-16_ohm_m2": 29.9, "resistivity_times_mean_free_path_along_worst_axis_1e-16_ohm_m2": 64.6, "spin_polarisation_of_current_percent": 44}, "ground_state": {"method": "r²SCAN", "program": "dft", "energy_above_hull_meV_per_atom": 53, "magnetic_order": "ferromagnetic"}, "notes_on_the_results": {"notes": ["The plasma frequency is 2.34 eV along c, 2.15 along a and 1.45 along b, with a root mean square of 2.02.", "The resistivity times λ is 29.9 × 10⁻¹⁶ Ω m² along c, 37.6 along a and 64.6 along b, with a harmonic mean of 39.7.", "The mean plasma frequency is 1.71 eV for the majority spin and 1.06 eV for the minority spin, which add in squares. In these sums the two spins have 0.50 and 0.07 states per eV and atom, with root-mean-square velocities of 2.69 and 4.58 × 10⁵ m/s. With one relaxation time, the current's spin polarisation is 44%, in favour of the majority spin."]}, "run_times": {"this_property": ["r²SCAN single point with band energies, 10 runs (12 atoms, 240 k-points, spin-polarised): from 20 s (bands at 40 k-points) to 4.4 min (bands at 867 k-points) on 16 vCPUs, summing to 23 min.", "BoltzTraP2, band interpolation and Boltzmann transport, 5 runs (12 atoms): from 4 s (19 bands, 110 irreducible k-points) to 20 s (19 bands, 1,734 irreducible k-points) on 4 vCPUs (AMD EPYC), summing to 41 s.", "Together these used 6.3 vCPU-hours."]}}